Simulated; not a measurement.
{"formula": "Eu5(PO4)3Cl", "space_group": "P6_3/m", "property": "effective masses", "method": {"name": "r²SCAN without spin–orbit coupling or phonons, as the bare bands' conductivity masses, averaged over each edge's carriers at 300 K", "program": "The DFT code and BoltzTraP2 26.3.1", "known_error": "We have no test on magnets or on bands as narrow as its holes', whose masses depend strongly on the functional, and whose real carriers often hop as small polarons."}, "notes": ["A carrier's mass is the harmonic mean over directions.", "The distance to the next band is the least at one k-point, among the states within 0.1 eV of the edge.", "A density-of-states mass is that of one band with both spins which would hold as many carriers.", "Spin–orbit coupling on its heavy atoms can change the masses markedly.", "The moments are held in their order, which a real crystal may have lost at 300 K. Another order, even of nearly the same energy, can halve or double a heavy mass.", "Values are capped at 50 mₑ. A heavier mass is only rough, and the interpolation's noise can make it far too light.", "r²SCAN puts europium's filled 4f states too high, so the holes here may be theirs where a real crystal's aren't.", "The remaining notes are on the crystal's structure and ground state.", "r²SCAN can make the volume of a compound of divalent Eu 5% too small.", "r²SCAN puts europium's filled 4f states too high, so the real gap may be much wider than r²SCAN's.", "r²SCAN can choose the wrong magnetic order, or give one to a crystal that really has none."], "caution": "Some of these results are doubtful; see the notes after them.", "structure": {"cell": {"a": 9.867, "c": 7.157}, "sites": [["Eu", "4f", "1/3", "2/3", 0.0021], ["Eu", "6h", 0.0085, 0.2548, 0.25], ["P", "6h", 0.4079, 0.3721, 0.25], ["O", "6h", 0.1436, 0.6646, 0.25], ["O", "6h", 0.5303, 0.1194, 0.25], ["O", "12i", 0.0921, 0.3586, 0.5754], ["Cl", "2b", 0, 0, 0]], "relaxed_in": "r²SCAN", "starting_structure": "a calculated one from the Materials Project"}, "values": {"electron_mass_mₑ": 0.52, "electron_masses_by_direction_mₑ": {"in the ab plane": 0.56, "along c": 0.46}, "electron_density_of_states_mass_mₑ": 0.32, "effective_density_of_conduction_states_at_300_K_per_cm3": 4.6e+18, "conduction_bottom_at": "Γ", "distance_to_the_next_conduction_band_of_its_spin_eV": 0.36, "distance_to_the_conduction_bottom_of_the_other_spin_eV": 0.45, "hole_mass_mₑ": "over 50", "hole_masses_by_direction_mₑ": {"in the ab plane": "over 50", "along c": 28}, "hole_density_of_states_mass_mₑ": 26, "effective_density_of_valence_states_at_300_K_per_cm3": 3.2e+21, "valence_top_at": "Γ", "distance_to_the_next_valence_band_of_its_spin_eV": 0.0, "distance_to_the_valence_top_of_the_other_spin_eV": "over 3"}, "ground_state": {"method": "r²SCAN", "program": "dft", "energy_above_hull_meV_per_atom": 0, "magnetic_order": "ferromagnetic"}, "notes_on_the_results": {"notes": ["Holes, whose edge lies at Γ: 3100 mₑ in the ab plane and 28.1 along c, with a harmonic mean of 83. Their density-of-states mass, that of one band with both spins which would hold as many carriers as all their valleys do, is 25.6 mₑ. Two bands of one spin meet at the edge, to within 5 meV. The other spin's edge lies about 4.84 eV lower.", "The gap of these bands, 0.94 eV, is well under HSE06's, 2.97, so their edges may be other states than the real ones, or have other shapes."]}, "run_times": {"this_property": ["r²SCAN single point with band energies, 8 runs (42 atoms, 96 k-points, spin-polarised): from 33 s (bands at 1 k-point) to 2.4 min (bands at 160 k-points) on 16 vCPUs (AMD EPYC), summing to 13 min.", "BoltzTraP2, band interpolation and Boltzmann transport (42 atoms, 74 bands, 119 irreducible k-points): 10 s on 4 vCPUs (Intel Xeon).", "Together these used 3.5 vCPU-hours."]}}